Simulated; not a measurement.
{"formula": "SbSeS5", "space_group": "P1", "property": "Seebeck coefficient against doping and temperature", "of": {"carriers": "holes"}, "method": {"name": "Boltzmann equation at a constant relaxation time, on r²SCAN's bands with spin–orbit coupling and without rVV10", "program": "The DFT code and BoltzTraP2 26.3.1", "known_error": "In our only tests with gaps over 1 eV in r²SCAN, on three oxides and TiCoSb, whose gaps reach 2.2 eV, it fell short of all 14 measured coefficients, typically by a third. Our checks add no k-points between the lines that a note describes, so a value can occasionally be off by several times what they show, above all where many bands cross near an edge, as in a supercell."}, "notes": ["Each mass is that of one parabolic band with as many holes and the same conductivity or Seebeck coefficient.", "The values without an axis are for grains of all orientations side by side. In so low a symmetry the axes are the conductivity's principal ones, which are found anew at each doping and temperature.", "While one sign of carrier conducts, the coefficient depends on how the relaxation time changes with energy, and not on its length. The second set of values has scattering in proportion to the density of states, which in doped crystals missed measurements by more, nearly always falling short, and sometimes had the wrong sign.", "The highest power factor is sought among the dopings of 10¹⁷ to 10²¹ per cm³ that give the coefficient the carriers' own sign, and leave the Fermi level within 0.5 eV of the gap.", "Doping only moves the Fermi level in the static crystal's bands, which is crude at 10²¹ per cm³. Phonon drag and polarons are left out, and whether the crystal can be so doped or so heated isn't calculated.", "The remaining notes are on the crystal's structure and ground state.", "The gap in r²SCAN+rVV10 is typically 20 to 30% too narrow, by our tests."], "caution": "The crystal's structure or ground state is in some doubt; see the notes after the results.", "structure": {"cell": {"a": 6.346, "b": 7.174, "c": 9.685, "alpha": 68.86, "beta": 75.93, "gamma": 78.93}, "sites": [["Sb", "1a", 0, 0, 0], ["Sb", "1a", 0.3281, 1.0603, 0.282], ["Se", "1a", 0.1411, 0.1868, 0.5939], ["Se", "1a", 0.8353, 0.6874, 0.5492], ["S", "1a", -0.0565, -0.0406, 0.7675], ["S", "1a", 0.3806, 0.0939, -0.1107], ["S", "1a", 0.5125, 0.9137, 0.0753], ["S", "1a", 0.3535, 0.7039, 0.4556], ["S", "1a", 0.5756, 0.4494, 0.2105], ["S", "1a", 0.4749, 0.6906, 0.6359], ["S", "1a", 0.5967, 0.447, -0.0062], ["S", "1a", 0.6552, 1.1477, 0.3288], ["S", "1a", 0.9225, 0.3727, -0.0781], ["S", "1a", 0.9187, 0.4301, 0.4647]], "relaxed_in": "r²SCAN+rVV10", "starting_structure": "a calculated one from the Alexandria database"}, "values": {"net_doping_per_cm3": [1e+18, 1e+19, 1e+20, 1e+21], "seebeck_coefficient_microvolt_per_K": {"300 K": [682, 484, 287, 96], "600 K": [735, 537, 338, 138], "900 K": [766, 569, 370, 171]}, "seebeck_coefficient_with_scattering_by_density_of_states_microvolt_per_K": {"300 K": [638, 440, 246, 70], "600 K": [710, 512, 314, 119], "900 K": [748, 552, 354, 158]}, "seebeck_coefficient_by_axis_microvolt_per_K": {"best conducting": {"300 K": [680, 482, 285, 96], "600 K": [731, 533, 334, 132], "900 K": [757, 558, 359, 157]}, "second": {"300 K": [686, 487, 289, 90], "600 K": [733, 534, 336, 135], "900 K": [769, 572, 374, 178]}, "third": {"300 K": [688, 490, 293, 104], "600 K": [756, 558, 360, 166], "900 K": [799, 602, 404, 210]}}, "conductivity_over_relaxation_time_1e18_per_ohm_m_s": {"300 K": [0.0091, 0.091, 0.89, 7.2], "600 K": [0.0061, 0.061, 0.6, 5.0], "900 K": [0.0044, 0.044, 0.43, 3.8]}, "conductivity_over_relaxation_time_by_axis_1e18_per_ohm_m_s": {"best conducting": {"300 K": [0.017, 0.17, 1.7, 13], "600 K": [0.011, 0.11, 1.1, 9.2], "900 K": [0.008, 0.08, 0.78, 6.7]}, "second": {"300 K": [0.0064, 0.064, 0.63, 5.2], "600 K": [0.0042, 0.042, 0.41, 3.4], "900 K": [0.0031, 0.031, 0.3, 2.6]}, "third": {"300 K": [0.0036, 0.036, 0.35, 2.9], "600 K": [0.0026, 0.026, 0.26, 2.3], "900 K": [0.0022, 0.021, 0.21, 2.0]}}, "undoped_seebeck_coefficient_microvolt_per_K": {"900 K": -650}, "undoped_seebeck_coefficient_with_scattering_by_density_of_states_microvolt_per_K": {"900 K": -940}, "undoped_seebeck_coefficient_by_axis_microvolt_per_K": {"best conducting": {"900 K": -886}, "second": {"900 K": -849}, "third": {"900 K": 654}}, "undoped_conductivity_over_relaxation_time_1e18_per_ohm_m_s": {"900 K": 0.00018}, "undoped_conductivity_over_relaxation_time_by_axis_1e18_per_ohm_m_s": {"best conducting": {"900 K": 0.00027}, "second": {"900 K": 0.00019}, "third": {"900 K": 7.8e-05}}, "undoped_carriers_of_each_sign_per_cm3": {"900 K": 7800000000000000.0}, "fermi_level_below_the_valence_band_top_eV": {"300 K": [-0.15, -0.09, -0.02, 0.06], "600 K": [-0.35, -0.23, -0.11, 0.03], "900 K": [-0.57, -0.39, -0.21, -0.02]}, "conductivity_mass_in_electron_masses": {"300 K": [3.1, 3.1, 3.2, 3.9], "600 K": [4.6, 4.7, 4.7, 5.7], "900 K": [6.4, 6.4, 6.5, 7.5]}, "seebeck_mass_in_electron_masses": {"300 K": [4.3, 4.3, 4.3, 3.4], "600 K": [3.2, 3.2, 3.2, 2.7], "900 K": [2.8, 2.8, 2.7, 2.5]}, "highest_power_factor_over_relaxation_time_1e10_W_per_m_K2_s": {"300 K": 9.7, "600 K": 11, "900 K": 11}, "doping_at_that_power_factor_per_cm3": {"300 K": 4e+20, "600 K": 5e+20, "900 K": 8e+20}, "seebeck_coefficient_at_that_power_factor_microvolt_per_K": {"300 K": 181, "600 K": 195, "900 K": 194}, "gap_of_these_bands_eV": 1.78}, "ground_state": {"method": "r²SCAN+rVV10", "program": "dft", "energy_above_hull_meV_per_atom": 106, "magnetic_order": "none"}, "notes_on_the_results": {"notes": ["The bands have a gap of 1.78 eV, against a gap of 1.81 eV without spin–orbit coupling.", "Within 0.3 eV of their top, the valence bands have maxima at a point near k = (0.42, −0.15, 0.21) (2 valleys, in one spin–orbit branch), at a point near k = (0.5, 0.28, 0.23) (2 valleys, in one spin–orbit branch, 0.01 eV lower), at the zone-boundary point k = (0.5, 0, 0.5) (one valley, 0.16 eV lower), at Γ (one valley, in one spin–orbit branch, 0.21 eV lower) and further off at other points. Here k is in the reciprocal axes of the conventional cell. Valleys with a barrier of under 15 meV between them count as one. Where the coupling parts the spins, a valley that is named for a point may lie beside it. Where two bands cross, the interpolation can make the crossing look like a valley.", "The sums count the calculated bands' states within 1.2 eV of the band edges, with BoltzTraP2's limit on the Fermi function's argument (fd._FD_XMAX) set to 60. For the second set, our script finds the mean squared velocity at each energy in bins of 0.005 meV, on up to eight randomly shifted k-meshes.", "BoltzTraP2 interpolated the bands from 1,371 k-points that symmetry leaves distinct, and misses further points near the edges by about 1 meV. The crystal's lattice planes lie up to 8.9 Å apart, so each k-point near a band edge was put on a line of 16 across the zone, at right angles to those planes. As a check, the sums were repeated with lines of half as many, and with a Fourier series that is smoother from one line to the next, each time with other random shifts. That changes the given tables of Seebeck coefficients and conductivities by 1% or less, with a coefficient's size taken as at least 86 μV/K and at most 500.", "The undoped values hang on the gap, and the coefficient above all on the assumption that electrons and holes have the same relaxation time. At 900 K they hold only for a perfect crystal, since a real one's defects can outnumber so few carriers. At 300 and 600 K so few carriers cross the gap that they aren't given.", "The remaining notes are on the crystal's structure and ground state.", "The crystal's relaxation moved far from the starting structure."]}, "run_times": {"this_property": ["r²SCAN single point, 2 runs (14 atoms): 16 s (24 k-points) and 43 s (120 k-points) on 4 vCPUs (Intel Xeon 6975P-C).", "r²SCAN single point with band energies, 3 runs (14 atoms, 24 k-points): from 21 s (bands at 45 k-points) to 2.3 min (bands at 118 k-points) on 4 vCPUs (Intel Xeon), summing to 3.5 min.", "r²SCAN+SOC single point with band energies, 3 runs (14 atoms, 24 k-points): from 95 s (bands at 61 k-points) to 3.0 min (bands at 154 k-points) on 16 vCPUs (Intel Xeon), summing to 7.0 min.", "r²SCAN+SOC single point with band energies, 4 runs (14 atoms, 24 k-points): from 2.3 min to 18 min (both of those: bands at 235 k-points) on 16 vCPUs (Intel Xeon), summing to 28 min.", "BoltzTraP2, band interpolation and Boltzmann transport, 3 runs (14 atoms, 24 bands): from 34 s to 40 s (both of those: 1,371 irreducible k-points) on 4 vCPUs (AMD EPYC), summing to 1.9 min.", "BoltzTraP2, band interpolation and search for valleys (14 atoms, 24 bands, 439 irreducible k-points): 6 s on 4 vCPUs (AMD EPYC).", "Together these used 9.8 vCPU-hours."]}}